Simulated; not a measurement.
{"material": "Sn(100) on ZrO₂(001) (baddeleyite structure)", "family": "metal films on oxides and halides", "design": {"metal": "Sn(100)", "substrate": "ZrO2(001)"}, "interface": "Sn(100) on ZrO₂(001) (baddeleyite structure)", "metal_structure": "β-tin", "model": "A clean film on a clean face, at 0 K. It is strained to a common cell with at least six of its atoms to a layer, and never to a smaller one or a multiple of that, even where the two lattices match, so it usually meets the face at many different sites. The work of adhesion is the work to part them, or twice the metal's surface energy if that is less. The contact angle follows from it by the Young–Dupré equation.", "method": "r²SCAN+rVV10 with PAW at 450 eV, in the DFT code. The learned potential PET-MAD searched for the face's reconstruction and the film's placing, and DFT relaxed the lowest that it found, with the ceramic's lower half held and the film's outer layers rigid. There is no dipole correction. Each material's crystal and surface energy, and an insulator's band edges, were calculated once beforehand, and aren't among this design's timed runs.", "check_against_measurements": {"summary": "The work of adhesion was compared with published wetting, mostly read at second hand (Harding 1970, Ogino 1973, Li 1992, Gladkikh 2015, and others). Nearly all is of liquid drops, whose works were divided by 0.78, the median ratio of the liquids' measured tensions to the calculated surface energies. On 46 pairs, changes were 0.73 J/m² off, against 0.84 for predicting none, but changes of substrate alone were no better than predicting none, and Fe, Co and Ni on silica came out about 1 J/m² too low. So the least change is supported only for a change of metal. A single contact angle, fitted to all pairs, does better, at 0.60. Pairs that reacted in the laboratory were left out, though some are allowed here, such as Ti on MgO. The angle was not scored, and the height and the barrier are unchecked. Three pairs that were found later, on Y₂O₃ and BaTiO₃, were missed by 0.4 to 0.6 J/m², and leave those figures nearly as they are. Only 16 of the listed crystals were compared, so the rest are unchecked, as are films of Sb, Bi and compounds.", "properties": {"work of adhesion": {"bar": "missed, with an error in a change of 0.73 J/m² where at most 0.45 was allowed, and 73% of signs right where 80% were needed", "least_change_taken_as_resolved": "0.8 J/m²"}}, "failed": {"a work of adhesion's change between two substrates": "an error in a change of 0.68 J/m², against a bar of 0.45 and 0.60 for predicting no change"}}, "work_of_adhesion_J_per_m2": 0.65, "work_to_part_J_per_m2": 0.65, "work_to_part_before_sides_relax_J_per_m2": 0.86, "work_to_part_by_PET_MAD_J_per_m2": 0.35, "given_back_as_sides_relax_J_per_m2": {"film": 0.05, "ceramic": 0.16}, "contact_angle_degrees": 85, "metal_surface_energy_J_per_m2": 0.59, "ceramic_surface_energy_mean_of_both_faces_J_per_m2": 1.85, "first_layer_above_highest_ceramic_atom_angstrom": 2.13, "first_layer_to_nearest_ceramic_atom": {"Sn–O": {"least_angstrom": 2.25, "mean_angstrom": 2.81, "film_atoms": 12, "film_atoms_near_the_least": 6, "near_means_within_angstrom": 0.35}, "Sn–Zr": {"least_angstrom": 3.16, "mean_angstrom": 3.53, "film_atoms": 12, "film_atoms_near_the_least": 5, "near_means_within_angstrom": 0.35}}, "in_the_top_angstrom_of_a_cell_of_the_bare_face": "2 O and 1 Zr", "area_angstrom2": 107.4, "film_principal_strains": [0.0379, -0.0684], "angle_as_laid_between_film_shortest_in_plane_bond_and_face_shortest_repeat_degrees": 12.3, "k_mesh": [3, 3, 1], "electron_barrier_with_HSE06_edges_eV": 1.11, "ceramic_HSE06_gap_on_its_mesh_eV": 5.23, "barrier_range_over_the_middle_atoms_eV": 0.54, "barrier_definition": "The bulk's HSE06 conduction edge, lined up on the electrostatic potential at the slab's middle atoms, less the slab's r²SCAN+rVV10 Fermi level. The range is the span of those atoms' line-ups. That span is between single sites of a thin, relaxed slab, and isn't the mean's error. In 173 test designs the innermost atoms alone moved the mean by at most about 0.25 eV.", "bulk_HSE06_and_r2SCAN_edges_seconds_on_16_CPUs": 103, "crystals": ["ZrO₂ is indexed in P21/c, with a = 5.131 Å, b = 5.232 Å, c = 5.290 Å, β = 99.2°, as DFT relaxed it."], "structure_relaxed_by_PET_MAD": {"cell_angstrom": [[0.0, 10.465, 0.0], [-10.261, -5.232, 0.0], [0.0, 0.0, 32.197]], "elements": ["O", "O", "O", "O", "O", "O", "O", "O", "Zr", "Zr", "Zr", "Zr", "Zr", "Zr", "Zr", "Zr", "O", "O", "O", "O", "O", "O", "O", "O", "O", "O", "O", "O", "O", "O", "O", "O", "Zr", "Zr", "Zr", "Zr", "Zr", "Zr", "Zr", "Zr", "O", "O", "O", "O", "O", "O", "O", "O", "O", "O", "O", "O", "O", "O", "O", "O", "Zr", "Zr", "Zr", "Zr", "Zr", "Zr", "Zr", "Zr", "O", "O", "O", "O", "O", "O", "O", "O", "O", "O", "O", "O", "O", "O", "O", "O", "Zr", "Zr", "Zr", "Zr", "Zr", "Zr", "Zr", "Zr", "O", "O", "O", "O", "O", "O", "O", "O", "Sn", "Sn", "Sn", "Sn", "Sn", "Sn", "Sn", "Sn", "Sn", "Sn", "Sn", "Sn", "Sn", "Sn", "Sn", "Sn", "Sn", "Sn", "Sn", "Sn", "Sn", "Sn", "Sn", "Sn", "Sn", "Sn", "Sn", "Sn", "Sn", "Sn", "Sn", "Sn", "Sn", "Sn", "Sn", "Sn", "Sn", "Sn", "Sn", "Sn", "Sn", "Sn", "Sn", "Sn", "Sn", "Sn", "Sn", "Sn"], "positions_angstrom": [[-3.629, 1.522, 5.5], [-3.629, 6.755, 5.5], [-8.759, -3.71, 5.5], [-8.759, 1.522, 5.5], [-1.3, 4.196, 5.853], [-1.3, 9.428, 5.853], [-6.431, -1.037, 5.853], [-6.431, 4.196, 5.853], [-4.851, 0.241, 6.418], [-4.851, 5.473, 6.418], [-9.981, -4.991, 6.418], [-9.981, 0.241, 6.418], [-2.474, 2.786, 6.655], [-2.474, 8.018, 6.655], [-7.605, -2.447, 6.655], [-7.605, 2.786, 6.655], [-0.965, 1.551, 7.164], [-0.965, 6.784, 7.164], [-6.096, 6.784, 7.164], [-6.096, 1.551, 7.164], [-4.058, 3.913, 7.59], [-4.058, -1.32, 7.59], [-9.188, -1.32, 7.59], [-9.188, 3.913, 7.59], [-3.7, 1.223, 8.071], [-3.7, 6.456, 8.071], [-8.831, -4.009, 8.071], [-8.831, 1.223, 8.071], [-1.718, 3.55, 8.598], [-1.718, 8.782, 8.598], [-6.849, -1.682, 8.598], [-6.849, 3.55, 8.598], [-0.045, 2.394, 9.004], [-0.045, 7.626, 9.004], [-5.176, 7.626, 9.004], [-5.176, 2.394, 9.004], [-2.917, 4.996, 9.369], [-2.917, -0.236, 9.369], [-8.047, -0.236, 9.369], [-8.047, 4.996, 9.369], [-1.259, 0.945, 9.763], [-1.259, 6.177, 9.763], [-6.39, 6.177, 9.763], [-6.39, 0.945, 9.763], [-4.507, 3.881, 10.402], [-4.507, -1.351, 10.402], [-9.638, -1.351, 10.402], [-9.638, 3.881, 10.402], [-4.052, 1.332, 10.757], [-4.051, 6.565, 10.757], [-9.173, -3.9, 10.729], [-9.173, 1.33, 10.731], [-2.158, 4.314, 11.297], [-2.157, -0.918, 11.292], [-7.264, -0.964, 11.257], [-7.265, 4.271, 11.257], [-0.488, 0.239, 11.652], [-0.491, 5.476, 11.656], [-5.615, 5.444, 11.664], [-5.612, 0.205, 11.66], [-3.366, 2.86, 12.041], [-3.36, 8.091, 12.041], [-8.505, -2.378, 12.022], [-8.502, 2.85, 12.016], [-1.646, 1.735, 12.411], [-1.633, 6.982, 12.409], [-6.826, 6.893, 12.462], [-6.816, 1.661, 12.452], [-4.871, 3.97, 13.008], [-4.87, -1.269, 13.005], [-10.001, -1.228, 13.003], [-9.992, 3.998, 12.995], [-4.454, 1.285, 13.531], [-4.464, 6.522, 13.521], [-9.579, -3.911, 13.452], [-9.577, 1.321, 13.467], [-2.524, 3.602, 13.955], [-2.51, 8.848, 13.949], [-7.582, -1.522, 13.865], [-7.573, 3.702, 13.856], [-0.933, 2.433, 14.327], [-0.926, 7.666, 14.34], [-6.05, -2.79, 14.312], [-6.059, 2.418, 14.311], [-3.676, 5.021, 14.738], [-3.652, -0.204, 14.744], [-8.814, -0.207, 14.637], [-8.79, 5.031, 14.608], [-1.945, 0.917, 15.078], [-1.979, 6.147, 15.033], [-7.252, 6.312, 15.235], [-7.255, 1.06, 15.228], [-9.953, -1.626, 15.579], [-9.964, 3.683, 15.577], [-5.137, -1.453, 15.587], [-5.14, 3.736, 15.595], [-4.207, 6.316, 17.607], [-5.741, 3.624, 17.729], [-7.572, 1.044, 17.701], [-12.685, 3.575, 17.734], [-9.355, -1.733, 17.734], [-11.144, 6.234, 17.893], [-7.431, 6.296, 17.675], [-9.305, 3.753, 17.724], [-10.853, 1.038, 17.746], [-5.71, 9.026, 17.731], [-12.649, -1.46, 17.74], [-14.262, -4.123, 17.649], [-5.97, 8.73, 20.875], [-7.683, 6.107, 20.761], [-9.397, 3.524, 20.885], [-4.256, 0.897, 20.631], [-11.044, 0.908, 20.717], [-12.795, -1.684, 20.708], [-14.23, 1.196, 20.604], [-5.647, 3.833, 20.885], [-7.368, 1.239, 20.776], [-12.512, 3.814, 20.701], [-9.047, -1.381, 20.87], [-10.776, 6.478, 20.799], [-4.315, 5.96, 23.764], [-6.025, 3.343, 23.764], [-7.735, 0.727, 23.764], [-12.866, 3.343, 23.764], [-9.445, -1.889, 23.764], [-11.156, 5.96, 23.764], [-7.308, 6.614, 23.764], [-9.018, 3.997, 23.764], [-10.728, 1.381, 23.764], [-5.597, 9.23, 23.764], [-12.438, -1.235, 23.764], [-14.148, -3.851, 23.764], [-6.025, 8.576, 26.697], [-7.735, 5.96, 26.697], [-9.445, 3.343, 26.697], [-4.315, 0.727, 26.697], [-11.156, 0.727, 26.697], [-12.866, -1.889, 26.697], [-14.148, 1.381, 26.697], [-5.597, 3.998, 26.697], [-7.308, 1.381, 26.697], [-12.438, 3.998, 26.697], [-9.018, -1.235, 26.697], [-10.728, 6.614, 26.697]]}, "structure_relaxed_by_DFT": {"cell_angstrom": [[0.0, 10.465, 0.0], [-10.261, -5.232, 0.0], [0.0, 0.0, 32.197]], "elements": ["O", "O", "O", "O", "O", "O", "O", "O", "Zr", "Zr", "Zr", "Zr", "Zr", "Zr", "Zr", "Zr", "O", "O", "O", "O", "O", "O", "O", "O", "O", "O", "O", "O", "O", "O", "O", "O", "Zr", "Zr", "Zr", "Zr", "Zr", "Zr", "Zr", "Zr", "O", "O", "O", "O", "O", "O", "O", "O", "O", "O", "O", "O", "O", "O", "O", "O", "Zr", "Zr", "Zr", "Zr", "Zr", "Zr", "Zr", "Zr", "O", "O", "O", "O", "O", "O", "O", "O", "O", "O", "O", "O", "O", "O", "O", "O", "Zr", "Zr", "Zr", "Zr", "Zr", "Zr", "Zr", "Zr", "O", "O", "O", "O", "O", "O", "O", "O", "Sn", "Sn", "Sn", "Sn", "Sn", "Sn", "Sn", "Sn", "Sn", "Sn", "Sn", "Sn", "Sn", "Sn", "Sn", "Sn", "Sn", "Sn", "Sn", "Sn", "Sn", "Sn", "Sn", "Sn", "Sn", "Sn", "Sn", "Sn", "Sn", "Sn", "Sn", "Sn", "Sn", "Sn", "Sn", "Sn", "Sn", "Sn", "Sn", "Sn", "Sn", "Sn", "Sn", "Sn", "Sn", "Sn", "Sn", "Sn"], "positions_angstrom": [[-3.629, 1.522, 5.5], [-3.629, 6.755, 5.5], [-8.759, -3.71, 5.5], [-8.759, 1.522, 5.5], [-1.3, 4.196, 5.853], [-1.3, 9.428, 5.853], [-6.431, -1.037, 5.853], [-6.431, 4.196, 5.853], [-4.851, 0.241, 6.418], [-4.851, 5.473, 6.418], [-9.981, -4.991, 6.418], [-9.981, 0.241, 6.418], [-2.474, 2.786, 6.655], [-2.474, 8.018, 6.655], [-7.605, -2.447, 6.655], [-7.605, 2.786, 6.655], [-0.965, 1.551, 7.164], [-0.965, 6.784, 7.164], [-6.096, 6.784, 7.164], [-6.096, 1.551, 7.164], [-4.058, 3.913, 7.59], [-4.058, -1.32, 7.59], [-9.188, -1.32, 7.59], [-9.188, 3.913, 7.59], [-3.7, 1.223, 8.071], [-3.7, 6.456, 8.071], [-8.831, -4.009, 8.071], [-8.831, 1.223, 8.071], [-1.718, 3.55, 8.598], [-1.718, 8.782, 8.598], [-6.849, -1.682, 8.598], [-6.849, 3.55, 8.598], [-0.045, 2.394, 9.004], [-0.045, 7.626, 9.004], [-5.176, 7.626, 9.004], [-5.176, 2.394, 9.004], [-2.917, 4.996, 9.369], [-2.917, -0.236, 9.369], [-8.047, -0.236, 9.369], [-8.047, 4.996, 9.369], [-1.259, 0.945, 9.763], [-1.259, 6.177, 9.763], [-6.39, 6.177, 9.763], [-6.39, 0.945, 9.763], [-4.507, 3.881, 10.402], [-4.507, -1.351, 10.402], [-9.638, -1.351, 10.402], [-9.638, 3.881, 10.402], [-4.058, 1.335, 10.719], [-4.052, 6.57, 10.717], [-9.174, -3.892, 10.695], [-9.176, 1.335, 10.702], [-2.162, 4.321, 11.281], [-2.158, -0.915, 11.274], [-7.263, -0.962, 11.236], [-7.27, 4.274, 11.244], [-0.485, 0.245, 11.656], [-0.493, 5.482, 11.666], [-5.622, 5.464, 11.669], [-5.613, 0.21, 11.666], [-3.371, 2.857, 12.041], [-3.349, 8.082, 12.044], [-8.507, -2.37, 12.038], [-8.506, 2.85, 12.028], [-1.662, 1.737, 12.366], [-1.628, 6.989, 12.381], [-6.848, 6.9, 12.436], [-6.833, 1.656, 12.43], [-4.891, 3.986, 12.981], [-4.862, -1.254, 12.976], [-10.014, -1.21, 12.99], [-9.996, 4.008, 12.973], [-4.466, 1.296, 13.471], [-4.494, 6.539, 13.438], [-9.592, -3.903, 13.385], [-9.585, 1.326, 13.437], [-2.551, 3.58, 13.936], [-2.51, 8.822, 13.94], [-7.588, -1.51, 13.86], [-7.591, 3.691, 13.855], [-0.943, 2.434, 14.309], [-0.92, 7.642, 14.373], [-6.052, -2.761, 14.319], [-6.073, 2.415, 14.312], [-3.729, 5.028, 14.671], [-3.661, -0.207, 14.688], [-8.857, -0.205, 14.656], [-8.812, 5.046, 14.577], [-1.935, 0.898, 15.035], [-2.072, 6.137, 14.948], [-7.275, 6.309, 15.191], [-7.272, 1.057, 15.223], [-9.919, -1.732, 15.525], [-10.003, 3.74, 15.542], [-5.13, -1.419, 15.542], [-5.122, 3.705, 15.561], [-4.3, 6.48, 17.468], [-5.525, 3.586, 17.778], [-7.441, 1.28, 17.682], [-12.599, 3.52, 17.796], [-9.12, -1.857, 17.73], [-11.109, 6.37, 17.892], [-7.385, 6.077, 17.62], [-9.466, 3.789, 17.724], [-10.531, 0.902, 17.398], [-5.892, 9.108, 17.77], [-12.664, -1.378, 17.792], [-14.188, -4.245, 17.605], [-5.939, 8.844, 20.814], [-7.557, 6.13, 20.692], [-9.336, 3.65, 20.804], [-4.132, 0.911, 20.575], [-10.844, 0.925, 20.448], [-12.718, -1.536, 20.709], [-14.321, 1.192, 20.474], [-5.621, 3.72, 20.842], [-7.413, 1.212, 20.73], [-12.498, 3.66, 20.721], [-9.028, -1.537, 20.793], [-10.875, 6.435, 20.793], [-4.293, 5.947, 23.74], [-6.004, 3.331, 23.74], [-7.714, 0.714, 23.74], [-12.844, 3.331, 23.74], [-9.424, -1.902, 23.74], [-11.134, 5.947, 23.74], [-7.286, 6.601, 23.74], [-8.996, 3.985, 23.74], [-10.707, 1.368, 23.74], [-5.576, 9.217, 23.74], [-12.417, -1.248, 23.74], [-14.127, -3.864, 23.74], [-6.004, 8.563, 26.674], [-7.714, 5.947, 26.674], [-9.424, 3.331, 26.674], [-4.293, 0.714, 26.674], [-11.134, 0.714, 26.674], [-12.844, -1.902, 26.674], [-14.127, 1.368, 26.674], [-5.576, 3.985, 26.674], [-7.286, 1.368, 26.674], [-12.417, 3.985, 26.674], [-8.997, -1.248, 26.674], [-10.707, 6.601, 26.674]]}, "run_times": ["search of a film's placings with PET-MAD (144 atoms): 86 s on 16 vCPUs (AMD EPYC).", "r²SCAN+rVV10 relaxation of a slab, 5 runs (48 to 144 atoms): 103 to 853 s each on 16 vCPUs (AMD EPYC, Intel Xeon).", "r²SCAN+rVV10 levels of a slab (144 atoms): 179 s on 16 vCPUs (Intel Xeon)."]}